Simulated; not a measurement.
{"formula": "AgPd2Se3", "space_group": "P-3m1", "property": "orbital make-up of the electronic states", "method": {"name": "r²SCAN, with Löwdin's projections of the states", "program": "our DFT code", "known_error": "In our tests on 61 crystals, our DFT code and VASP agreed within 0.05 eV on a centre and 1 point on a share nine times in ten, but another choice of orbitals often changes a share by 10 to 60% of itself, and typically moves a centre by 0.1 eV, or by 0.3 for an early metal's d and 0.7 for a metal's p."}, "notes": ["Our DFT code projects the states on free atoms' orbitals, made orthogonal by Löwdin's method, and our own script averages over energy, so counts and shares are approximate.", "A shell's centre is the mean energy of the middle 80% of its filled states, over all its element's atoms, and its marks are the means around their 10% and 90% points. Its count includes its share of the bonds, so a formally empty shell has one too.", "Energies are from the Fermi level, and states are counted down to −12 eV, or −17 for Se 4p. A shell may have gaps between its marks, so its centre is a mean and needn't be a level. Weight in a distant band can pull a mark far out, and the centre too.", "Densities of states are of both spins, and are converged to about 5%, except beside narrow peaks and in dips. Those at the Fermi level are averaged over about 0.1 eV, so beside a steep edge they take in its tail.", "The rest of the states lies in shells that aren't named, such as most elements' outer s, or in no orbital, as between the atoms. Most metals' empty p shells aren't projected on, so their neighbours' counts and shares take in part of that weight.", "These states are calculated without spin–orbit coupling, which would split Se 4p.", "The remaining notes are on the crystal's structure and ground state.", "r²SCAN puts Cu's and Ag's filled d levels too high, so such a compound's gap is typically 0.6 to 1.1 eV too narrow, and can close."], "structure": {"cell": {"a": 7.376, "c": 5.226}, "sites": [["Ag", "2d", "1/3", "2/3", 0.359], ["Pd", "1a", 0, 0, 0], ["Pd", "3e", 0.5, 0, 0], ["Se", "6i", 0.1737, 0.8263, 0.7555]], "relaxed_in": "r²SCAN", "starting_structure": "a calculated one from the Open Quantum Materials Database"}, "values": {"filled_shells": {"Ag 4d": {"electrons_per_atom": 9.9, "centre_eV": -3.47, "lower_mark_eV": -4.5, "upper_mark_eV": -2.2}, "Pd 4d": {"electrons_per_atom": 8.9, "centre_eV": -2.9, "lower_mark_eV": -4.9, "upper_mark_eV": -1.1}, "Se 4p": {"electrons_per_atom": 4.4, "centre_eV": -2.89, "lower_mark_eV": -5.3, "upper_mark_eV": -0.5}}, "states_at_the_fermi_level_per_eV_per_atom": 0.053, "mean_states_per_eV_per_atom_in_ranges_from_the_fermi_level": {"−1.5 to 0 eV": 0.89, "−0.3 to 0 eV": 0.51, "0 to 0.3 eV": 0.041, "0 to 1.5 eV": 0.19}, "shares_at_the_fermi_level_percent": {"Se 4p": 68, "Pd 4d": 21, "Ag 4d": 6, "the rest": 5}, "states_at_the_fermi_level_per_eV_per_atom_of_its_element": {"Ag 4d": 0.018, "Pd 4d": 0.033, "Se 4p": 0.073}}, "ground_state": {"method": "r²SCAN", "program": "our DFT code", "energy_above_hull_meV_per_atom": 2, "magnetic_order": "none"}, "notes_on_the_results": {"notes": ["Within 1.5 eV of the Fermi level the density of states, per eV and atom and averaged over about 0.1 eV, is highest (1.23) at −0.80 eV. Within 1.5 eV of the Fermi level it is lowest (0.026) at +0.10 eV."]}, "run_times": {"this_property": ["Our DFT code, r²SCAN single point with density of states (12 atoms, 252 k-points, 1,573-point k-mesh for the density of states): 47 s on 16 vCPUs (Intel Xeon)."]}}